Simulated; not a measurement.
{"formula": "Zn4MnSe5", "space_group": "Cm", "property": "phonon spectrum", "method": {"name": "harmonic phonons by finite displacements in r²SCAN", "program": "The DFT code for the forces and phonopy 4.13 for the dynamical matrices, with our own scripts for the force constants, their interpolation and the sums", "known_error": "In our tests of r²SCAN on magnetic insulators, mostly with a U, the highest optical frequency at Γ, without any longitudinal shift, was typically 1% from the measured one and at worst 35% (17 crystals), and the entropy, which lacks the spins' part, up to 22% too low (4). Those tests had phonopy's usual interpolation, and not this one, which hasn't been tested against measurement. It's least sure for the softest sound waves, which it can make too stiff or too soft, and so for the displacements, above all in layers, chains or molecules."}, "notes": ["The force constants are from frozen waves at 8 distinct wavevectors, on a superlattice that is at least 8 Å across. One further wave was calculated apart, and the interpolation doesn't use it.", "Its magnetic state has less symmetry than its space group, as has any distortion that comes with it, which can split modes, and where it makes two kinds of one named point, the softer is listed.", "The LO–TO splitting is from Born charges and ε∞ found by perturbation theory with PBEsol+U, on the crystal as relaxed in PBEsol+U, with a U of 3.9 eV on Mn, so the longitudinal modes and the highest frequency are less sure than the rest.", "The optical frequencies at Γ are without the shift of the longitudinal modes.", "On a superlattice under 10 Å across the displacements may be off by 5% or more, since it has few of the long waves on which they rest.", "The sums over the modes are given whether or not the crystal survives to each temperature, and leave out anharmonicity, thermal expansion and the spins' part.", "An instability between the calculated wavevectors could be missed, as could a weak one to a uniform strain.", "The Debye temperature is that of a Debye spectrum with the same mean frequency, and can lie far from the usual one, which rests on the sound waves.", "Wavevectors q are in the reciprocal axes of the conventional cell.", "The remaining notes are on the crystal's structure and ground state.", "r²SCAN can choose the wrong magnetic order, or give one to a crystal that really has none."], "caution": "The crystal's structure or ground state is in some doubt; see the notes after the results.", "values": {"has_imaginary_modes": false, "highest_frequency_cm-1": 250, "optical_frequencies_at_gamma_cm-1": [58, 63, 64, 65, 72, 77, 84, 87, 137, 141, 157, 161, 199, 200, 200, 202, 203, 204, 204, 205, 210, 211, 217, 220, 223, 227, 235], "highest_longitudinal_frequency_at_gamma_cm-1": 249, "frequencies_at_zone_boundary_cm-1": {"q = (0, 0, 1/2)": [39, 39, 44, 45, 53, 54, 67, 69, 78, 83, 93, 95, 165, 169, 170, 193, 196, 200, 201, 202, 204, 205, 206, 208, 211, 221, 223, 226, 240, 250], "q = (1, 0, 1/2)": [40, 43, 52, 53, 54, 59, 66, 69, 71, 75, 102, 107, 148, 153, 169, 200, 202, 203, 204, 204, 205, 206, 208, 210, 213, 222, 223, 229, 238, 241], "q = (1, 0, 0)": [48, 51, 51, 52, 53, 56, 61, 64, 71, 71, 113, 119, 134, 140, 190, 198, 200, 202, 202, 204, 204, 206, 206, 211, 211, 223, 225, 228, 235, 242], "q = (1/2, 1/2, 1/2)": [53, 53, 68, 71, 74, 75, 80, 85, 87, 89, 148, 151, 167, 170, 174, 192, 194, 202, 203, 204, 206, 207, 208, 209, 211, 216, 218, 222, 226, 233], "q = (1/2, 1/2, 0)": [60, 63, 67, 70, 71, 72, 77, 80, 89, 91, 147, 151, 158, 162, 189, 195, 196, 199, 203, 204, 205, 206, 207, 209, 211, 217, 218, 222, 226, 233]}, "dispersion_cm-1": {"(ζ, 0, 0)": {"ζ = 0": [0, 0, 0, 58, 63, 64, 65, 72, 77, 84, 87, 137, 141, 157, 161, 200, 200, 200, 203, 204, 204, 205, 208, 211, 217, 220, 223, 226, 232, 248], "ζ = 1/2*": [30, 31, 51, 51, 59, 61, 63, 70, 71, 76, 86, 137, 143, 150, 165, 200, 201, 202, 204, 205, 206, 206, 208, 211, 215, 221, 223, 225, 232, 245], "ζ = 1": [48, 51, 51, 52, 53, 56, 61, 64, 71, 71, 113, 119, 134, 140, 190, 198, 200, 202, 202, 204, 204, 206, 206, 211, 211, 223, 225, 228, 235, 242]}, "(0, ζ, 0)": {"ζ = 0": [0, 0, 0, 58, 63, 64, 65, 72, 77, 84, 87, 137, 141, 157, 161, 199, 200, 202, 203, 204, 204, 205, 210, 211, 217, 217, 220, 227, 235, 245], "ζ = 1/2*": [61, 62, 65, 71, 72, 78, 79, 81, 83, 88, 139, 158, 158, 174, 176, 196, 199, 201, 202, 204, 205, 207, 207, 210, 213, 214, 218, 222, 224, 233], "ζ = 1": [48, 51, 51, 52, 53, 56, 61, 64, 71, 71, 113, 119, 134, 140, 190, 198, 200, 202, 202, 204, 204, 206, 206, 211, 211, 223, 225, 228, 235, 242]}, "(0, 0, ζ)": {"ζ = 0": [0, 0, 0, 58, 63, 64, 65, 72, 77, 84, 87, 137, 141, 157, 161, 199, 200, 203, 203, 203, 204, 205, 206, 211, 217, 220, 223, 227, 230, 249], "ζ = 1/4*": [22, 23, 42, 54, 57, 59, 65, 66, 68, 86, 95, 114, 156, 163, 166, 194, 200, 202, 202, 204, 204, 205, 206, 208, 213, 220, 223, 226, 236, 249], "ζ = 1/2": [39, 39, 44, 45, 53, 54, 67, 69, 78, 83, 93, 95, 165, 169, 170, 193, 196, 200, 201, 202, 204, 205, 206, 208, 211, 221, 223, 226, 240, 250]}}, "density_of_states": {"bin_width_cm-1": 20, "percent_of_modes": [0, 1, 8, 16, 9, 1, 2, 6, 6, 6, 32, 11, 1]}, "mean_frequency_cm-1": 153, "mean_frequency_by_element_cm-1": {"Zn": 145, "Mn": 166, "Se": 157}, "debye_temperature_of_the_mean_frequency_K": 293, "widest_gap_cm-1": 0, "zero_point_energy_meV_per_atom": 28.4, "vibrational_free_energy_meV_per_atom": {"50 K": 28, "100 K": 23, "200 K": 1, "298 K": -31, "600 K": -175, "1000 K": -424}, "vibrational_entropy_J_per_K_mol_atoms": {"50 K": 4.9, "100 K": 13.5, "200 K": 27.2, "298 K": 36.4, "600 K": 53.4, "1000 K": 66.0}, "isochoric_heat_capacity_J_per_K_mol_atoms": {"50 K": 8.3, "100 K": 16.6, "200 K": 22.2, "298 K": 23.7, "600 K": 24.6, "1000 K": 24.8}, "isochoric_specific_heat_at_298_K_J_per_g_K": 0.333, "mean_on_site_force_constant_N_per_m": {"Zn": 97, "Mn": 107, "Se": 134}, "rms_displacement_along_one_axis_at_298_K_Å": {"Zn": 0.117, "Mn": 0.119, "Se": 0.102}, "rms_displacement_along_one_axis_at_0_K_Å": {"Zn": 0.049, "Mn": 0.051, "Se": 0.043}, "rms_displacement_by_axis_at_298_K_Å": {"Zn": {"a": 0.116, "b": 0.116, "c": 0.116}, "Mn": {"a": 0.116, "b": 0.125, "c": 0.116}, "Se": {"a": 0.101, "b": 0.103, "c": 0.102}}}, "structure": {"cell": {"a": 13.385, "b": 4.019, "c": 9.894, "beta": 119.38}, "sites": [["Zn", "2a", 0, 0, 0], ["Zn", "2a", 0.1997, 0, 0.796], ["Zn", "2a", 0.4029, 0, 0.6061], ["Zn", "2a", 0.6043, 0, 0.4028], ["Mn", "2a", 0.8019, 0, 0.2009], ["Se", "2a", 0.0069, 0, 0.2525], ["Se", "2a", 0.1967, 0, 0.0423], ["Se", "2a", 0.4002, 0, 0.8525], ["Se", "2a", 0.6002, 0, 0.6486], ["Se", "2a", 0.8041, 0, 0.4582]], "relaxed_in": "r²SCAN", "starting_structure": "a calculated one from the Materials Project"}, "ground_state": {"method": "r²SCAN", "program": "dft", "energy_above_hull_meV_per_atom": 7, "magnetic_order": "antiferromagnetic"}, "notes_on_the_results": {"notes": ["For the interpolation, each force constant, apart from the dipoles' part, which is summed by Ewald's method, is shared among its pair's periodic images, with weights that fall as the seventh power of their distance, and the shares are then adjusted to meet Born and Huang's conditions of rotational invariance and zero stress. That leaves the modes at the superlattice's own wavevectors as they were calculated.", "Calculated apart, the lowest mode is 25 cm⁻¹ at q = (1/8, 1/8, 1/8), where the interpolation gives 19.", "The zone's boundary is listed only where a wave doubles the cell. The softest mode there has 52% of its kinetic energy on Se and 47% on Zn, and moves the atoms mostly along a.", "The spectrum has no gap wider than 6 cm⁻¹.", "The forces are those of its calculated antiferromagnetic order at 0 K.", "The dispersion's lines are in the reciprocal axes of the conventional cell, and run from Γ up to the wave that doubles the primitive cell. A point with * is interpolated, which is least sure for the lowest branches, and can make a real mode imaginary, or an imaginary one real. At ζ = 0 the longitudinal modes have their shift for that direction. On a superlattice under 10 Å across, a low mode with * can be off by half or more, as one was in our test of HfVGe. The moments make some equivalent directions unlike. Each line is only one of those, and its indices don't say which.", "The remaining notes are on the crystal's structure and ground state.", "Without a U, the gap in r²SCAN of a compound with moments on an open d shell can be several times too narrow."]}, "run_times": {"this_property": ["r²SCAN single point, 311 runs (spin-polarised): from 32 s (20 atoms, 64 k-points) to 4.5 min (80 atoms, 18 k-points) on 16 vCPUs (AMD EPYC), summing to 8.4 h.", "PBEsol+U single point, 2 runs (20 atoms, spin-polarised): 22 s (36 k-points) and 53 s (96 k-points) on 16 vCPUs (AMD EPYC).", "PBEsol+U relaxation (20 atoms, 36 k-points, spin-polarised, 4 steps): 24 s on 16 vCPUs (AMD EPYC).", "PBEsol+U single point with band energies, 2 runs (20 atoms, 96 k-points, spin-polarised): 33 s (bands at 7 k-points) and 68 s (bands at 92 k-points) on 16 vCPUs (AMD EPYC).", "PBEsol+U DFPT permittivity and Born charges with their ground state (20 atoms, 60 k-points, 120-point k-mesh for the density and further k-points of its own for the field's response, spin-polarised): 6.8 min on 32 vCPUs (AMD EPYC).", "phonopy, phonon spectrum and thermal properties from given force constants (10 atoms): 4 s on 4 vCPUs (AMD EPYC).", "phonopy, phonon spectrum and thermal properties from given force constants (10 atoms): 14 s on 1 vCPU (Intel Xeon).", "phonopy, phonon density of states from given force constants (10 atoms): 5 s on 1 vCPU (Intel Xeon).", "phonopy, phonon dispersion from given force constants (10 atoms): 1 s on 1 vCPU (Intel Xeon).", "Together these used 138 vCPU-hours."]}}